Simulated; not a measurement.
{"formula": "Mn3Cr2Nb(PO4)6", "space_group": "P1", "property": "band gap", "method": {"name": "HSE06, without phonons or spin–orbit coupling", "program": "dft", "known_error": "In our tests on 44 magnetic insulators of 3d metals, HSE06 missed the measured gap, mostly an edge of absorption, by 0.7 eV on average, and was usually too wide."}, "notes": ["Whether the gap is direct is judged in the zone of the magnetic cell, which is twice as large as the crystal's primitive cell and folds its bands.", "HSE06 can hold up moments and open a false gap in a compound that is really a metal, as many with one d electron or a mixed valence are.", "The remaining notes are on the crystal's structure and ground state.", "r²SCAN+U can choose the wrong magnetic order, or give one to a crystal that really has none.", "With a U, an order of the d orbitals can distort a crystal far more than it really does."], "caution": "The crystal's structure or ground state is in some doubt; see the notes after the results.", "values": {"band_gap_eV": 1.5, "gap_type": "indirect, but nearly direct", "least_direct_gap_eV": 1.51, "sizes_of_the_largest_moments_within_atomic_spheres_μB": {"Mn": 4.14, "Cr": 2.52}}, "structure": {"cell": {"a": 8.312, "b": 8.347, "c": 8.409, "alpha": 62.37, "beta": 62.79, "gamma": 62.67}, "sites": [["Mn", "1a", 0, 0, 0], ["Mn", "1a", 0.1993, 0.2015, 0.2032], ["Mn", "1a", 0.6936, 0.7077, 0.7052], ["Cr", "1a", 0.343, 0.3502, 0.3512], ["Cr", "1a", 0.8459, 0.8509, 0.85], ["Nb", "1a", 0.498, 0.4987, 0.5005], ["P", "1a", 0.0925, 0.8006, 0.4045], ["P", "1a", 0.2894, 0.6, 0.9167], ["P", "1a", 0.4003, 0.0986, 0.7947], ["P", "1a", 0.5984, 0.9159, 0.2928], ["P", "1a", 0.7971, 0.4035, 0.1019], ["P", "1a", 0.9111, 0.2971, 0.6097], ["O", "1a", 0.0242, 0.8171, 0.2602], ["O", "1a", 0.0932, 0.7424, 0.9079], ["O", "1a", 0.1082, 0.2804, 0.4565], ["O", "1a", 0.1789, 0.9544, 0.3418], ["O", "1a", 0.2541, 0.5942, 0.4281], ["O", "1a", 0.2584, 0.0265, 0.809], ["O", "1a", 0.2654, 0.4389, 0.1127], ["O", "1a", 0.3379, 0.1888, 0.9401], ["O", "1a", 0.3676, 0.525, 0.7445], ["O", "1a", 0.4246, 0.2592, 0.5867], ["O", "1a", 0.4361, 0.1121, 0.2739], ["O", "1a", 0.4394, 0.6642, 0.8967], ["O", "1a", 0.5174, 0.747, 0.3666], ["O", "1a", 0.5897, 0.4293, 0.2597], ["O", "1a", 0.6038, 0.9561, 0.786], ["O", "1a", 0.6646, 0.887, 0.4439], ["O", "1a", 0.7386, 0.9097, 0.0976], ["O", "1a", 0.7444, 0.3708, 0.5233], ["O", "1a", 0.7883, 0.605, 0.9577], ["O", "1a", 0.8157, 0.2547, 0.0383], ["O", "1a", 0.8693, 0.4466, 0.6844], ["O", "1a", 0.9027, 0.0988, 0.7467], ["O", "1a", 0.9475, 0.344, 0.1908], ["O", "1a", 0.9524, 0.7907, 0.6055]], "relaxed_in": "r²SCAN+U (U = 1.7 eV on Mn and 1 eV on Cr)", "starting_structure": "a calculated one from the Materials Project"}, "ground_state": {"method": "r²SCAN+U", "program": "dft", "energy_above_hull_meV_per_atom": 109, "band_gap_eV": 0.48, "magnetic_order": "antiferromagnetic"}, "notes_on_the_results": {"notes": ["The remaining notes are on the crystal's structure and ground state.", "The crystal's relaxation began in space group R3 with 36 atoms in the primitive cell, and didn't keep that symmetry."]}, "run_times": {"this_property": ["HSE06 single point with band energies (72 atoms, 6 k-points, bands at 7 k-points, spin-polarised): 7.8 min on 32 vCPUs (Intel Xeon)."]}}